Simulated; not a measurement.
{"material": "HfO2 with La on 3.12% of the cation sites and F on 1.56% of the anion sites, stress-free", "series": ["Fluorite oxides with 1 La on cation sites and 1 F on anion sites, in a cell of 32 formula units, stress-free: the host changes", "HfO2 with 1 X on cation sites and 1 F on anion sites, in a cell of 32 formula units, stress-free: the element X changes", "HfO2 with 1 La on cation sites and 1 X on anion sites, in a cell of 32 formula units, stress-free: the element X changes", "HfO2 with n La on cation sites and n F on anion sites, in a cell of 32 formula units, stress-free: the number n changes"], "method": "Plane-wave PAW DFT in our DFT code, with static nuclei, in a neutral periodic cell of 32 formula units, Hf31LaO63F. Structures were searched with the learned potential PET-MAD, which also proposed the steps, and relaxed on r²SCAN+rVV10's forces at the k-point (¼, ¼, ¼). Values in r²SCAN, PBEsol and LDA are each relaxed again in that functional, on its own lattice, and HSE06's are single points on the r²SCAN+rVV10 structures. Energies, gaps and charges are taken on four k-points that include Γ, after a search for lower electronic states, which also tries spin in the main method, and in the others if the gap is narrow. A gap is between the last filled and the first empty level there, a defect's included. The smooth cutoff is centred at 570 eV, or 510 eV in HSE06. The cell's edges are free and its angles held, but for the monoclinic phase's own. The polar phase's long axis is a, its polar and spacer layers alternate along b, and its polar axis is c. Space groups are those of the pure oxides. Each phase was tested for a plateau by relaxing its atoms further, towards 0.001 eV/Å, and then its cell if they moved, and any fall of over 0.5 meV per formula unit was kept. The cations are in one fixed quasi-random arrangement. Coordinations are Hoppe's effective ones, with their weighted bond lengths. PET-MAD tried each compensating vacancy or guest anion on each site in turn, separately in each stress-free phase. The search for the tetragonal phase leans against forms in which Hf and Zr lose their eighth bond, and of two searches for a sevenfold phase, one that keeps it whole is preferred to one that half collapses. Two cells' levels are lined up by the mean electrostatic potential at their O atoms. There is no vibrational, surface or interface energy.", "known_errors": ["The checks against measurements give mean differences, for r²SCAN+rVV10 unless another method is named. Our marks were set beforehand. A value's is in brackets, and changes between compositions or stresses have to be within 50% of their size, with 80% going the right way.", "The polar phase's lattice constants, against measured ones of HfO2 with Ce, Y or Zr and of ZrO2: 0.6% off on 16 values (mark 1%). This met our marks.", "The HSE06 gap, against a film of Hf0.5Zr0.5O2: 6% too high on 1 value (mark 10%). This met our marks.", "The tetragonal phase's energy over the monoclinic's at 0 K, against the heats of that change in hot HfO2 and ZrO2: 28% too high on 2 values (mark 30%); the change is 98% off. This missed our marks.", "Whether the dopants with which one lab found a high remanent polarisation (Y, La, Sr, Ba, Nd, Sm and Er) favour polar over monoclinic HfO2, at 6.25%, more than those with a low one (Al, Ga, In, Mg, Co and Ni): 42 of 42 pairs go the right way. This met our marks. The order within either group wasn't tested.", "Which way HfO2's phases move with more Y, Sr, Ba, Mg or Ce, against experiment: 5 of 6 go the right way. This met our marks. The wrong one is Mg's.", "Other dopants weren't checked, nor the effects of vacancies or strain.", "VASP's r²SCAN+rVV10 differs by 6% on 23 energies (of 36 meV per formula unit on average).", "In undoped crystals, on 33 energies (of 47 meV per formula unit on average), the differences from the RPA are 6% for r²SCAN+rVV10, 33% for r²SCAN, 13% for PBEsol, 35% for LDA and 50% for HSE06.", "A doped cell's stress-free phases are searched twice, the second time harder. So a lower form may remain.", "Another quasi-random arrangement of the dopants changed 84 energies between phases by 24% on average, and 28 meV per formula unit at most."], "energy_over_the_polar_phase_meV_per_formula_unit": {"monoclinic (P2₁/c)": {"r²SCAN+rVV10": -35.6, "r²SCAN": -52.8, "PBEsol": -52.1, "LDA": -40.5, "HSE06": -60.6, "methods_agree_on_the_sign": "yes"}, "antipolar orthorhombic (Pbca)": {"r²SCAN+rVV10": -18.8, "r²SCAN": -15.1, "PBEsol": -15.8, "LDA": -17.6, "HSE06": -12.4, "methods_agree_on_the_sign": "yes"}, "tetragonal (P4₂/nmc)": {"r²SCAN+rVV10": 71.9, "r²SCAN": 70.3, "PBEsol": 65.5, "LDA": 61.1, "HSE06": 67.6, "methods_agree_on_the_sign": "yes"}, "non-polar orthorhombic (Pbcn)": {"r²SCAN+rVV10": 61.6, "r²SCAN": 17.1, "PBEsol": 58.8, "LDA": 117.0, "HSE06": -6.8, "methods_agree_on_the_sign": "no"}}, "lowest_of_these": {"r²SCAN+rVV10": "monoclinic", "r²SCAN": "monoclinic", "PBEsol": "monoclinic", "LDA": "monoclinic", "HSE06": "monoclinic"}, "changes": {"from": "HfO2, stress-free", "the monoclinic (P2₁/c) phase's energy over the polar phase's, in meV per formula unit": {"r²SCAN+rVV10": 8.6, "r²SCAN": 8.9, "PBEsol": 8.7, "LDA": 9.1, "HSE06": 8.7, "methods_agree_on_the_sign": "yes"}, "the antipolar orthorhombic (Pbca) phase's energy over the polar phase's, in meV per formula unit": {"r²SCAN+rVV10": 1.0, "r²SCAN": 0.9, "PBEsol": 0.9, "LDA": 1.0, "HSE06": 1.0, "methods_agree_on_the_sign": "too close to tell"}, "the tetragonal (P4₂/nmc) phase's energy over the polar phase's, in meV per formula unit": {"r²SCAN+rVV10": -9.4, "r²SCAN": -12.4, "PBEsol": -9.8, "LDA": -7.2, "HSE06": -9.6, "methods_agree_on_the_sign": "yes"}, "the non-polar orthorhombic (Pbcn) phase's energy over the polar phase's, in meV per formula unit": {"r²SCAN+rVV10": -4.3, "r²SCAN": -3.3, "PBEsol": -3.8, "LDA": -6.0, "HSE06": -2.7, "methods_agree_on_the_sign": "yes"}, "the polar phase's gap, in eV": {"r²SCAN+rVV10": -0.12, "r²SCAN": -0.11, "PBEsol": -0.1, "LDA": -0.12, "HSE06": -0.12, "methods_agree_on_the_sign": "yes"}, "the polar phase's last filled and first empty levels, in eV": {"HSE06": [0.03, -0.09]}}, "phases": {"polar orthorhombic (Pca2₁)": {"search": "PET-MAD relaxed 91 starts, of which 91 kept this phase, and r²SCAN+rVV10 refined 10.", "r²SCAN+rVV10": {"a_b_c_A": [5.245, 5.044, 5.067], "volume_per_cation_site_A3": 33.51, "by_element": {"La": {"coordination": 6.8, "bond_A": 2.355, "bader_charge_e": 2.16}, "Hf": {"coordination": 6.8, "bond_A": 2.133, "bader_charge_e": 2.73}, "O": {"coordination": 3.4, "bond_A": 2.135, "bader_charge_e": -1.37}, "F": {"coordination": 2.6, "bond_A": 2.199, "bader_charge_e": -0.81}}, "mean_anion_shifts_from_fluorite_A": {"tetragonal_along_a": 0.349, "polar_along_c": 0.286, "antipolar_along_c": 0.286}, "rms_shift_from_the_pure_phase_A": 0.08}, "r²SCAN": {"a_b_c_A": [5.262, 5.055, 5.083]}, "PBEsol": {"a_b_c_A": [5.242, 5.042, 5.065]}, "LDA": {"a_b_c_A": [5.195, 5.002, 5.02]}, "gap_eV": {"r²SCAN+rVV10": 4.86, "r²SCAN": 4.87, "PBEsol": 4.28, "LDA": 4.25, "HSE06": 6.02}, "lowest_sites_found": [{"what": "F", "bonded_sites": ["Hf", "Hf", "La"], "nearest_dopant_A": 2.1}]}, "monoclinic (P2₁/c)": {"search": "PET-MAD relaxed 91 starts, of which 91 kept this phase, and r²SCAN+rVV10 refined 15.", "r²SCAN+rVV10": {"a_b_c_A": [5.274, 5.115, 5.201], "angles_deg": [90.0, 90.0, 99.0], "volume_per_cation_site_A3": 34.64, "by_element": {"La": {"coordination": 6.8, "bond_A": 2.34, "bader_charge_e": 2.15}, "Hf": {"coordination": 6.7, "bond_A": 2.128, "bader_charge_e": 2.72}, "O": {"coordination": 3.4, "bond_A": 2.132, "bader_charge_e": -1.36}, "F": {"coordination": 2.8, "bond_A": 2.187, "bader_charge_e": -0.8}}}, "r²SCAN": {"a_b_c_A": [5.312, 5.139, 5.198], "angles_deg": [90.0, 90.0, 99.2]}, "PBEsol": {"a_b_c_A": [5.287, 5.122, 5.193], "angles_deg": [90.0, 90.0, 99.4]}, "LDA": {"a_b_c_A": [5.229, 5.074, 5.156], "angles_deg": [90.0, 90.0, 99.3]}, "gap_eV": {"r²SCAN+rVV10": 4.6, "r²SCAN": 4.61, "PBEsol": 3.99, "LDA": 3.96, "HSE06": 5.72}, "last_filled_and_first_empty_levels'_shifts_from_the_polar_phase_eV": {"HSE06": [0.01, -0.29]}, "lowest_sites_found": [{"what": "F", "bonded_sites": ["Hf", "Hf", "La"], "nearest_dopant_A": 2.0}]}, "antipolar orthorhombic (Pbca)": {"search": "PET-MAD relaxed 91 starts, of which 91 kept this phase, and r²SCAN+rVV10 refined 15.", "r²SCAN+rVV10": {"a_b_c_A": [5.234, 5.017, 5.071], "volume_per_cation_site_A3": 33.29, "by_element": {"La": {"coordination": 6.8, "bond_A": 2.358, "bader_charge_e": 2.16}, "Hf": {"coordination": 6.8, "bond_A": 2.136, "bader_charge_e": 2.73}, "O": {"coordination": 3.4, "bond_A": 2.136, "bader_charge_e": -1.36}, "F": {"coordination": 2.6, "bond_A": 2.204, "bader_charge_e": -0.81}}}, "r²SCAN": {"a_b_c_A": [5.244, 5.032, 5.087]}, "PBEsol": {"a_b_c_A": [5.231, 5.016, 5.069]}, "LDA": {"a_b_c_A": [5.189, 4.974, 5.024]}, "gap_eV": {"r²SCAN+rVV10": 4.72, "r²SCAN": 4.73, "PBEsol": 4.14, "LDA": 4.11, "HSE06": 5.89}, "last_filled_and_first_empty_levels'_shifts_from_the_polar_phase_eV": {"HSE06": [-0.04, -0.17]}, "lowest_sites_found": [{"what": "F", "bonded_sites": ["Hf", "Hf", "La"], "nearest_dopant_A": 2.1}]}, "tetragonal (P4₂/nmc)": {"search": "PET-MAD relaxed 91 starts, of which 91 kept this phase, and r²SCAN+rVV10 refined 18.", "r²SCAN+rVV10": {"a_b_c_A": [5.191, 5.081, 5.08], "volume_per_cation_site_A3": 33.5, "by_element": {"La": {"coordination": 7.7, "bond_A": 2.407, "bader_charge_e": 2.15}, "Hf": {"coordination": 6.5, "bond_A": 2.133, "bader_charge_e": 2.74}, "O": {"coordination": 3.3, "bond_A": 2.138, "bader_charge_e": -1.37}, "F": {"coordination": 2.7, "bond_A": 2.203, "bader_charge_e": -0.81}}, "rms_shift_from_the_pure_phase_A": 0.21, "share_of_Hf_and_Zr_with_eight_bonds_of_those_that_vacancies_allow": 0.71}, "r²SCAN": {"a_b_c_A": [5.239, 5.099, 5.089]}, "PBEsol": {"a_b_c_A": [5.183, 5.081, 5.078]}, "LDA": {"a_b_c_A": [5.12, 5.038, 5.038]}, "gap_eV": {"r²SCAN+rVV10": 5.02, "r²SCAN": 5.07, "PBEsol": 4.41, "LDA": 4.37, "HSE06": 6.18}, "last_filled_and_first_empty_levels'_shifts_from_the_polar_phase_eV": {"HSE06": [-0.11, 0.05]}, "lowest_sites_found": [{"what": "F", "bonded_sites": ["Hf", "Hf", "Hf", "Hf"], "nearest_dopant_A": 4.3}]}, "non-polar orthorhombic (Pbcn)": {"search": "PET-MAD relaxed 91 starts, of which 91 kept this phase, and r²SCAN+rVV10 refined 15.", "r²SCAN+rVV10": {"a_b_c_A": [5.722, 4.929, 5.219], "volume_per_cation_site_A3": 36.8, "by_element": {"La": {"coordination": 5.9, "bond_A": 2.344, "bader_charge_e": 2.19}, "Hf": {"coordination": 5.8, "bond_A": 2.082, "bader_charge_e": 2.74}, "O": {"coordination": 2.9, "bond_A": 2.083, "bader_charge_e": -1.37}, "F": {"coordination": 2.6, "bond_A": 2.221, "bader_charge_e": -0.81}}}, "r²SCAN": {"a_b_c_A": [5.752, 4.932, 5.238]}, "PBEsol": {"a_b_c_A": [5.723, 4.932, 5.214]}, "LDA": {"a_b_c_A": [5.624, 4.917, 5.152]}, "gap_eV": {"r²SCAN+rVV10": 5.3, "r²SCAN": 5.27, "PBEsol": 4.68, "LDA": 4.77, "HSE06": 6.45}, "last_filled_and_first_empty_levels'_shifts_from_the_polar_phase_eV": {"HSE06": [-0.32, 0.11]}, "lowest_sites_found": [{"what": "F", "bonded_sites": ["Hf", "Hf", "La"], "nearest_dopant_A": 2.1}]}}, "r²SCAN+rVV10_structure_of_the_polar_phase": {"cell_A": [[10.491, 0.0, 0.0], [0.0, 10.088, 0.0], [0.0, 0.0, 10.134]], "fractional_positions": {"La": "0.0019 0.0020 0.0046", "Hf": "0.0158 0.0095 0.5006; 0.9844 0.2458 0.2529; 0.9839 0.2427 0.7525; 0.0163 0.5091 0.9996; 0.0164 0.5098 0.5003; 0.9834 0.7400 0.2533; 0.9834 0.7375 0.7453; 0.2363 0.0099 0.2549; 0.2370 0.0166 0.7389; 0.2652 0.2396 0.9994; 0.2666 0.2436 0.4981; 0.2337 0.5080 0.2518; 0.2337 0.5073 0.7500; 0.2752 0.7269 0.0029; 0.2676 0.7427 0.5021; 0.5161 0.0070 0.0001; 0.5181 0.0099 0.4982; 0.4833 0.2424 0.2483; 0.4840 0.2415 0.7509; 0.5188 0.5056 0.9989; 0.5159 0.5095 0.4995; 0.4845 0.7434 0.2503; 0.4848 0.7420 0.7495; 0.7334 0.0119 0.2501; 0.7320 0.0096 0.7489; 0.7624 0.2461 0.0030; 0.7674 0.2424 0.5010; 0.7332 0.5113 0.2511; 0.7333 0.5079 0.7460; 0.7662 0.7356 0.9964; 0.7655 0.7430 0.5007", "O": "0.1389 0.1505 0.1331; 0.1172 0.1463 0.3772; 0.1325 0.1473 0.6213; 0.1280 0.1494 0.8675; 0.0659 0.4143 0.1834; 0.1835 0.4117 0.4311; 0.0656 0.4121 0.6819; 0.1853 0.4127 0.9328; 0.1347 0.6455 0.1256; 0.1176 0.6462 0.3767; 0.1343 0.6436 0.6244; 0.1224 0.6463 0.8744; 0.0755 0.9064 0.2070; 0.1895 0.9165 0.4446; 0.0668 0.9125 0.6895; 0.3837 0.1054 0.1244; 0.3695 0.1079 0.3757; 0.3835 0.1065 0.6231; 0.3665 0.0996 0.8744; 0.3179 0.3421 0.1812; 0.4333 0.3421 0.4292; 0.3155 0.3387 0.6805; 0.4337 0.3372 0.9308; 0.3845 0.6036 0.1250; 0.3670 0.6074 0.3747; 0.3835 0.6061 0.6254; 0.3718 0.5995 0.8747; 0.3195 0.8412 0.1757; 0.4341 0.8419 0.4287; 0.3177 0.8398 0.6833; 0.4365 0.8346 0.9321; 0.6293 0.1458 0.1244; 0.6178 0.1469 0.3746; 0.6333 0.1455 0.6246; 0.6112 0.1423 0.8753; 0.5677 0.4101 0.1784; 0.6837 0.4119 0.4316; 0.5649 0.4096 0.6794; 0.6818 0.4098 0.9266; 0.6326 0.6451 0.1255; 0.6160 0.6468 0.3758; 0.6325 0.6453 0.6246; 0.6190 0.6441 0.8740; 0.5691 0.9105 0.1815; 0.6843 0.9115 0.4299; 0.5655 0.9107 0.6787; 0.6875 0.9106 0.9306; 0.8708 0.1202 0.1369; 0.8680 0.1051 0.3794; 0.8848 0.1055 0.6265; 0.8527 0.1203 0.8686; 0.8173 0.3489 0.1808; 0.9339 0.3415 0.4314; 0.8176 0.3412 0.6786; 0.9380 0.3361 0.9367; 0.8825 0.6078 0.1238; 0.8663 0.6070 0.3745; 0.8815 0.6048 0.6218; 0.8682 0.5903 0.8714; 0.8245 0.8488 0.1715; 0.9344 0.8381 0.4348; 0.8160 0.8400 0.6795; 0.9316 0.8132 0.9218", "F": "0.1996 0.9018 0.9236"}}, "run_times": ["one phase's search with PET-MAD, and its r²SCAN+rVV10 relaxations in our DFT code, 10 runs (96 atoms): 689 to 2,572 s each on 8 vCPUs (AMD EPYC, Intel Xeon).", "tighter r²SCAN+rVV10 relaxations of the phases in our DFT code, 5 runs (96 atoms): 54 to 244 s each on 8 vCPUs (AMD EPYC, Intel Xeon).", "r²SCAN+rVV10 single points in our DFT code, with a search for lower electronic states and Bader charges (96 atoms): 2,876 s on 8 vCPUs (Intel Xeon).", "the phases, bands and saddle relaxed again in r²SCAN, in our DFT code, with steps from PET-MAD (96 atoms): 2,582 s on 8 vCPUs (AMD EPYC).", "tighter r²SCAN relaxations of the phases in our DFT code (96 atoms): 449 s on 8 vCPUs (Intel Xeon).", "r²SCAN single points in our DFT code, with a search for lower electronic states (96 atoms): 1,615 s on 8 vCPUs (Intel Xeon).", "the phases, bands and saddle relaxed again in PBEsol, in our DFT code, with steps from PET-MAD (96 atoms): 2,119 s on 8 vCPUs (Intel Xeon).", "tighter PBEsol relaxations of the phases in our DFT code (96 atoms): 421 s on 8 vCPUs (Intel Xeon).", "PBEsol single points in our DFT code, with a search for lower electronic states (96 atoms): 429 s on 8 vCPUs (Intel Xeon).", "the phases, bands and saddle relaxed again in LDA, in our DFT code, with steps from PET-MAD (96 atoms): 1,974 s on 8 vCPUs (Intel Xeon).", "tighter LDA relaxations of the phases in our DFT code (96 atoms): 278 s on 8 vCPUs (AMD EPYC).", "LDA single points in our DFT code, with a search for lower electronic states (96 atoms): 320 s on 8 vCPUs (Intel Xeon).", "HSE06 single points in our DFT code, with a search for lower electronic states, 2 runs (96 atoms): 85 to 94 s each on one H100.", "r²SCAN+rVV10 single points in our DFT code, with a search for lower electronic states (96 atoms): 508 s on 8 vCPUs (Intel Xeon)."]}